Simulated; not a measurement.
{"formula": "KNiPaO4", "space_group": "Imma", "property": "orbital make-up of the electronic states", "method": {"name": "r²SCAN+U (U = 2.4 eV on Ni), with Löwdin's projections of the states", "program": "our DFT code", "known_error": "In our tests on eleven compounds of Cr to Ni, VASP's U, which acts on other orbitals than our DFT code's, gave the d states 1 to 9 points more of the valence edge, in one made the lowest empty state another band's, and moved the d states' centre up by up to 0.4 eV and the anion's p down by up to 0.6 in the five where those were compared, while another choice of orbitals often changes a share by 10 to 60% of itself."}, "notes": ["Our DFT code projects the states on free atoms' orbitals, made orthogonal by Löwdin's method, and our own script averages over energy, so counts and shares are approximate.", "A shell's centre is the mean energy of the middle 80% of its filled states, over all its element's atoms, and its marks are the means around their 10% and 90% points. Its count includes its share of the bonds, so a formally empty shell has one too.", "What a shell has below the lowest energy that is counted, as in the 2s bands of N, O and F, is left out, so its count can be short.", "Energies are from the valence-band top, and states are counted down to −12 eV, or −17 for K 3p. A shell may have gaps between its marks, so its centre is a mean and needn't be a level. Weight in a distant band can pull a mark far out, and the centre too.", "The U lowers the filled states of the shell that it acts on and raises the empty ones, so these figures depend on its size.", "In reality the 5f states of Pa are much changed by spin–orbit coupling and by correlation, which are left out, so their figures are only a rough guide.", "The shares of the highest filled and the lowest empty state are means over any states that are degenerate with them. Those within 0.3 eV can differ, since a flatter band nearby can outweigh that state.", "The rest of the states lies in shells that aren't named, such as most elements' outer s, or in no orbital, as between the atoms. Most metals' empty p shells aren't projected on, so their neighbours' counts and shares take in part of that weight.", "The d shell of Pa is wide enough to take in part of the neighbours' states, so its weight in the filled states can be too high.", "The remaining notes are on the crystal's structure and ground state.", "Few compounds of Pa have been made, so a missing competing phase is likelier than usual.", "In our tests on oxides of divalent Mn or Ni, the gap in r²SCAN with a U was mostly too narrow, by up to 1.8 eV.", "With spin–orbit coupling a gap in r²SCAN+U is usually too narrow, so it needn't be nearer the real one than the gap without.", "r²SCAN+U can choose the wrong magnetic order, or give one to a crystal that really has none."], "values": {"filled_shells": {"K 3p": {"electrons_per_atom": 5.9, "centre_eV": -11.16, "lower_mark_eV": -11.3, "upper_mark_eV": -11.0}, "Ni 3d": {"electrons_per_atom": 8.2, "centre_eV": -3.03, "lower_mark_eV": -5.0, "upper_mark_eV": -1.1}, "Pa 6d": {"electrons_per_atom": 1.6, "centre_eV": -3.25, "lower_mark_eV": -4.6, "upper_mark_eV": -1.3}, "Pa 5f": {"electrons_per_atom": 1.6, "centre_eV": -1.61, "lower_mark_eV": -3.5, "upper_mark_eV": -0.3}, "O 2p": {"electrons_per_atom": 4.8, "centre_eV": -2.08, "lower_mark_eV": -4.1, "upper_mark_eV": -0.5}}, "shares_within_0.3_eV_of_the_valence_band_top_percent": {"O 2p": 71, "Pa 5f": 11, "Ni 3d": 9, "Pa 6d": 1, "the rest": 8}, "shares_within_0.3_eV_of_the_conduction_band_bottom_percent": {"Pa 5f": 53, "Ni 3d": 39, "O 2p": 4, "Pa 6d": 1, "the rest": 2}, "shares_of_the_highest_filled_state_percent": {"O 2p": 69, "Ni 3d": 14, "Pa 5f": 9, "the rest": 8}, "shares_of_the_lowest_empty_state_percent": {"Pa 5f": 88, "Ni 3d": 7, "O 2p": 1, "the rest": 4}}, "structure": {"cell": {"a": 7.134, "b": 7.295, "c": 8.149}, "sites": [["K", "4e", 0, 0.25, 0.6023], ["Ni", "4c", 0.25, 0.25, 0.25], ["Pa", "4a", 0, 0, 0], ["O", "8h", 0, 0.0621, 0.25], ["O", "8i", 0.1841, 0.25, 0.0007]], "relaxed_in": "r²SCAN+U (U = 2.4 eV on Ni)", "starting_structure": "a calculated one from the Alexandria database"}, "ground_state": {"method": "r²SCAN+U", "program": "our DFT code", "energy_above_hull_meV_per_atom": 235, "magnetic_order": "antiferromagnetic"}, "notes_on_the_results": {"notes": ["The highest energy at which K 3p holds most of the states is −10.90 eV, and the next band begins 5.65 eV above that."]}, "run_times": {"this_property": ["Our DFT code, r²SCAN+U single point with density of states (28 atoms, 48 k-points, 448-point k-mesh for the density of states, spin-polarised): 44 s on 16 vCPUs (AMD EPYC)."]}}